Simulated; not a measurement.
{"fragment": "CH3CNCH(CH2)CH2", "formula": "C5H8N", "face": "NiAl(100)", "about": "Part of a network of reactions for the thermal atomic layer deposition of NiAl on itself. The slab was cut from the crystal at rev-vdW-DF2's lattice (a = 2.881 Å), and is 8.6 Å thick, with its lowest 57% of atoms held and Al outermost. In rev-vdW-DF2 its surface energy is 26% above that of the lowest face that was tried, (110), at chemical potentials midway between those of the film's equilibria with its two neighbouring solids. In rev-vdW-DF2's tests of this slab with Cl, CO and an adatom, a finer k-mesh than the energies' moved an energy of adsorption by up to 0.02 eV (1.4%), a wider cell (where the site was the same) by 0.007 eV (0.4%), and more held layers by 0.03 eV (1.9%), where the percentages are of those energies' mean size.", "method": "Plane-wave PAW DFT. rev-vdW-DF2 made the structures and vibrations, from starts that learned potentials proposed, and r²SCAN+rVV10, optB88-vdW and RPBE are single points on those structures. optB88-vdW is close kin to rev-vdW-DF2, so their agreement shows little, and RPBE has no dispersion, so it binds large fragments too weakly. A star marks what is adsorbed. Each fragment is alone in its cell on a clean face, where a film that grows is crowded and rough. Energies are electronic, with no zero-point energy unless they say so. The slab is Al48Ni36, with its lowest 48 atoms held, in a cell of 1.00 nm² by 25 Å, with a dipole correction. Its k-mesh is 2×2 shifted for structures and 3×3 shifted for energies, which are extrapolated from a Gaussian smearing of 0.2 eV. Each energy had a search for lower electronic states. rev-vdW-DF2's also tested for a magnet, and the other methods have spin only where it found one. Free molecules and solids were relaxed in rev-vdW-DF2 too, in cells and meshes of their own, and each method has one cutoff for them and the slab. Atoms count as bonded within 1.22 times the sum of their covalent radii plus 0.1 Å, and hollows of different stacking aren't told apart. Wavenumbers are with the slab held still, so by the reduced mass the stretch of a bond to one of its atoms is too low, by up to about half where that atom is much the lighter.", "search": "The learned potential PET-MAD relaxed 112 starts, which were made by docking it at random sites. It then tried 96 changes to the lowest. Another learned potential relaxed 144 more starts. DFT relaxed 3 of the proposed structures.", "known_errors": ["Against 9 binding energies of H, O and small molecules on Ru, Rh and Ir, derived from measurements, the mean absolute error was 0.33 eV (29% of the mean size) in rev-vdW-DF2, 0.49 (43%) in r²SCAN+rVV10, 0.33 (29%) in optB88-vdW and 0.29 (25%) in RPBE. In rev-vdW-DF2, all of them were too strong. RPBE's error is mostly that of NH₃ and two alkanes, which it binds too weakly or not at all. In rev-vdW-DF2, 7 differences between them of over 0.2 eV (0.61 on average) were 25% off, and 100% had the right sign. So rev-vdW-DF2 missed our pass mark (0.2 eV and 25%, with differences under 50% off and 85% right in sign). Trends between faces are barely tested. No measured case had a halogen, a precursor or a large ligand, or was on Mo or a compound.", "A random 75 early fragments were searched again, about three times as hard and from another seed. In rev-vdW-DF2 that found a state over 0.1 eV lower (3% of a mean formation energy) in 6 of them, by at most 0.8 eV. The larger ones among them had had about 50 to 65 starts on PET-MAD, where later ones have 112."], "first_starts_that_became_something_else_on_PET-MAD": {"CH2CHCH2* + CH3CN*": 5, "cyclo[CH(NCCH3)CH2CH2]*": 4, "cyclo[C(CH3)CH2CH(CH2)N]*": 3, "CH3CNC(CH2)CH2* + H*": 3, "others": 1}, "formation_energy_eV": {"reaction": "5 CH4(g) + NH3(g) → CH3CNCH(CH2)CH2* + 7.5 H2(g)", "rev-vdW-DF2": 3.03, "r²SCAN+rVV10": 3.56, "optB88-vdW": 2.83, "RPBE": 4.98, "range": "2.15 eV, 60% of their mean size (0.73 eV without RPBE)", "signs": "agree"}, "in_rev-vdW-DF2": {"bonded": "C to 1 Al (×3); N to 1 Al", "bonds_to_the_slab_Å": {"C1–Al(s)": [2.06], "C6–Al(s)": [2.08], "N9–Al(s)": [1.91], "C10–Al(s)": [2.08]}, "own_bonds_Å": {"C1–C4": 1.55, "C4–C6": 1.55, "C4–N9": 1.49, "N9–C10": 1.31, "C10–C11": 1.5}, "bader_charge_e": -2.31, "bader_charges_e": {"C1": -0.62, "C4": 0.31, "C6": -0.64, "N9": -1.4, "C10": 0.04, "C11": 0.0}, "work_function_eV": {"clean": 4.22, "with_it": 3.67}, "largest_move_of_a_slab_atom_Å": 0.29, "poses_and_their_eV_above_it_on_the_structures_mesh": [["C to 1 Al (×3); N to 1 Al", 0.0], ["C to 1 Al (×2); N to 2 Al; C to 2 Al", 0.17], ["C to 1 Al (×2); N to 2 Al; C to 2 Al", 0.31]], "structure_Å": "C1 0.00 0.00 2.10; H2 -0.12 -0.93 2.68; H3 0.95 0.45 2.43; C4 -1.17 0.95 2.45; H5 -1.41 0.87 3.53; C6 -0.92 2.45 2.13; H7 -0.01 2.75 2.70; H8 -1.75 3.04 2.58; N9 -2.32 0.43 1.67; C10 -3.06 -0.63 1.90; C11 -3.13 -1.29 3.24; H12 -2.51 -0.82 4.02; H13 -4.18 -1.30 3.57; H14 -2.83 -2.35 3.15; Al(s) 0.12 -0.53 0.12; Al(s) -0.69 3.19 0.21; Al(s) -2.31 1.00 -0.16; Al(s) -3.84 -1.35 0.11"}, "run_times": ["a search for a fragment's poses with the learned potential PET-MAD (98 atoms): 803 s on 16 vCPUs (Intel Xeon).", "relaxations with a learned potential, and not DFT (98 atoms): 27 s on one shared H100.", "rev-vdW-DF2 relaxation of a slab, 4 runs (84 to 98 atoms): 53 to 119 s each on 16 vCPUs (AMD EPYC, Intel Xeon).", "rev-vdW-DF2 single point on a slab, with a search for lower electronic states, 3 runs (84 to 98 atoms): 25 to 516 s each on 16 vCPUs (AMD EPYC, Intel Xeon).", "r²SCAN+rVV10 single point on a slab, with a search for lower electronic states, 2 runs (84 to 98 atoms): 201 to 214 s each on 16 vCPUs (AMD EPYC, Intel Xeon).", "optB88-vdW single point on a slab, with a search for lower electronic states, 2 runs (84 to 98 atoms): 37 to 41 s each on 16 vCPUs (AMD EPYC).", "RPBE single point on a slab, with a search for lower electronic states, 2 runs (84 to 98 atoms): 58 to 62 s each on 16 vCPUs (Intel Xeon).", "rev-vdW-DF2 force constants of an adsorbate by finite differences in the DFT code, 3 runs (98 atoms): 432 to 515 s each on 16 vCPUs (AMD EPYC, Intel Xeon)."]}